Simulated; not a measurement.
{"material": "amorphous SiO₂/largely crystalline HfO₂ with an oxide layer of 75% Tc and 25% Ba", "family": "dipole layers between amorphous silica and largely crystalline hafnia", "design": {"dopant": "Tc", "codopant": "Ba", "share": 25}, "added_cations_1e14_per_cm2": {"Ba": 1.81, "Tc": 5.44}, "method": "Learned potentials made this structure. NEP89 quenched the two films, and PET-MAD relaxed them, and then, with every mass set to 25 u, melted the middle of the stack at 5000 K, held it at 3200 K for 4.5 ps, cooled it to 1400 K in 9 ps and then to 100 K, and relaxed it. r²SCAN at 500 eV (PAW, Γ point, dipole correction) then relaxed it for up to 12 steps, towards 0.12 eV/Å. Atoms tagged 0 stayed where the potentials put them, and those tagged 2 moved as one body. The undoped stacks' and crystalline oxides' values were calculated beforehand in the DFT code, with the same PAW files. A threshold shift is the vacuum step of a blank, which is the same stack with a layer of HfO₂, less this stack's. In trials with Tc alone, no chain of bonds joined the silica to the hafnia in 8 of 11 cells. The shift of such a cell is that of two separate faces with the oxide between them, and not of a bonded gate stack.", "check_against_measurements": "This method missed its check: for six elements, differences between mean shifts were 0.32 V off, where 0.25 was allowed and predicting no change gives 0.44. That supports a large change's direction, and not its size. The other quantities are unchecked. No measured shift was compared for Ba. No measured shift was compared for Tc.", "limits": "There is no silicon channel, gate metal or fixed charge, and the layer was put at the interface by hand. The potentials have no explicit long-range electrostatics. PET-MAD's energies favour large dipoles more than r²SCAN's do, so it probably exaggerates differences between layers. The slab's free faces can set its gap. The melt's height is fixed by an assumed volume for each oxide, which the added thickness mostly repeats.", "note": "This is one small glass. Its step scatters from glass to glass by 0.6 to 1.2 V, depending on the layer, so only the mean of many is a prediction. A state's shares are as the DFT code divides it among the atoms, and another division would give other shares.", "zero_of_the_shifts": "The blank only adds HfO₂ to HfO₂, which should shift nothing, yet its vacuum step lies 0.26 ± 0.05 V from that of the stack with no layer, for an unknown cause. So the zero of these shifts is unsure by about that much, and those from the blank were mostly more negative than the measured ones.", "left_out_of_the_mean_because": "the gap was under 0.2 eV", "r2SCAN": {"vacuum_step_hafnia_less_silica_eV": 0.047, "slab_gap_eV": 0.028, "highest_filled_state_shares": {"Si": 0.01, "O": 0.58, "Hf": 0.01, "Tc": 0.4, "Ba": 0.0}, "lowest_empty_state_shares": {"Si": 0.01, "O": 0.59, "Hf": 0.01, "Tc": 0.39, "Ba": 0.0}, "threshold_shift_V": -1.652, "largest_force_left_eV_per_angstrom": 0.847, "dopants": {"Ba": {"effective_coordination_number": 5.45, "oxygen_bond_angstrom": 2.689, "share_of_its_oxygens_on_Si": 0.18, "share_of_its_oxygens_on_Hf": 0.18}, "Tc": {"effective_coordination_number": 4.05, "oxygen_bond_angstrom": 1.766, "share_of_its_oxygens_on_Si": 0.19, "share_of_its_oxygens_on_Hf": 0.35}}, "Si_O_Si_bridges": 45, "oxygens_on_one_Si": 6, "O_O_bonds": 1}, "structure_from_the_learned_potentials": {"cell_angstrom": [10.5, 10.5, 32.0], "elements": "Si Si O O Si O O Si O Si Si Si O O O O Si Si O O O O Si O O O O O Si O Si O O O O O Si O Si O Si O O O O O O O O O Si O Si Si Si Si O Si O O O O O Si Si O O O O O O Si O Hf O Hf O O O O O O O O O Hf O Hf Hf O O O O O O Hf Hf O Hf Hf O O O O O O Hf Hf O Hf Hf Hf O O Hf O Hf O O Hf O Hf O O Hf Hf O Hf O O O O O O Hf O O O O Hf O Hf O O O O Tc Tc Tc O O Ba O O Tc O O O O O O Tc O Ba O O O O O O O O Tc O O", "tags": "0110000100011010001011010101101001010110101110000001011100011110110101012221211111212112122112121111211222211121222122222222121122211122112211111111111111111111111111111111111", "positions_angstrom": [[4.136, 7.156, 6.449], [5.823, 10.01, 13.051], [7.707, 2.664, 11.196], [8.192, 3.64, 8.768], [0.783, 10.255, 6.101], [3.46, 0.611, 9.133], [5.888, 6.121, 8.668], [4.13, 6.292, 11.722], [10.328, 5.417, 8.046], [1.398, 2.364, 6.595], [1.23, 7.497, 6.02], [6.779, 7.137, 13.028], [6.779, 8.73, 13.213], [1.045, 3.868, 6.171], [2.683, 2.832, 10.258], [9.166, 0.664, 8.966], [3.33, 0.616, 7.526], [4.938, 7.411, 9.065], [5.302, 6.522, 12.788], [4.761, 0.127, 6.987], [5.998, 2.7, 13.159], [7.741, 6.946, 11.745], [5.347, 4.935, 7.646], [2.088, 10.363, 14.07], [4.253, 4.158, 8.555], [2.907, 6.471, 17.58], [7.31, 9.97, 7.202], [1.399, 6.77, 10.005], [1.444, 7.289, 11.561], [4.71, 5.647, 6.33], [8.704, 3.541, 10.293], [0.608, 2.029, 7.976], [0.932, 1.259, 5.466], [1.06, 0.69, 10.199], [3.703, 7.352, 8.008], [4.233, 4.818, 11.115], [5.804, 9.42, 7.27], [5.242, 2.538, 10.499], [9.158, 6.551, 11.123], [8.168, 1.87, 6.821], [10.469, 1.514, 9.352], [9.794, 10.191, 6.698], [4.738, 9.106, 21.08], [6.213, 0.467, 11.793], [1.877, 8.837, 11.834], [0.265, 6.257, 5.577], [1.03, 7.616, 7.65], [5.348, 8.243, 6.202], [2.071, 10.156, 7.12], [5.714, 8.797, 8.774], [7.937, 3.423, 7.194], [10.105, 2.72, 10.359], [8.584, 0.428, 7.444], [2.598, 1.206, 10.341], [4.106, 3.612, 10.075], [2.784, 9.877, 12.731], [6.418, 3.913, 7.017], [10.377, 4.962, 6.484], [2.784, 7.264, 5.592], [3.008, 0.736, 11.815], [10.422, 6.976, 12.086], [9.091, 4.945, 10.96], [7.322, 6.357, 14.336], [0.256, 6.779, 8.815], [6.265, 2.103, 11.679], [4.385, 7.395, 10.562], [2.973, 2.084, 6.896], [9.417, 7.232, 9.646], [0.846, 8.879, 5.25], [6.003, 0.356, 14.416], [8.918, 4.305, 6.239], [6.718, 5.35, 15.455], [3.544, 0.322, 26.686], [10.164, 7.32, 25.222], [6.03, 2.07, 24.922], [0.778, 7.474, 21.416], [6.028, 5.57, 24.93], [9.391, 4.163, 20.098], [4.678, 0.392, 23.06], [4.49, 3.863, 23.038], [8.236, 7.762, 18.226], [1.903, 9.07, 21.019], [0.779, 9.068, 24.93], [9.7, 1.765, 20.965], [0.776, 5.571, 24.936], [8.192, 9.551, 19.314], [9.534, 0.042, 18.065], [2.251, 2.071, 26.314], [5.969, 0.427, 21.356], [8.792, 3.819, 26.691], [8.753, 2.076, 24.727], [4.752, 2.436, 15.419], [9.932, 0.224, 23.03], [3.506, 2.077, 24.73], [6.201, 3.818, 19.246], [10.164, 3.82, 25.219], [0.853, 0.393, 21.019], [9.758, 3.591, 23.028], [3.015, 2.114, 19.234], [0.358, 3.762, 21.406], [6.029, 9.069, 24.927], [2.141, 0.406, 22.668], [9.808, 9.281, 20.748], [3.504, 9.068, 24.734], [3.542, 3.82, 26.689], [8.75, 5.569, 24.734], [2.25, 5.569, 26.319], [3.284, 9.203, 22.6], [2.785, 3.973, 16.431], [8.683, 9.164, 22.578], [2.25, 9.068, 26.318], [7.898, 2.879, 19.804], [8.792, 0.323, 26.681], [8.791, 7.32, 26.692], [7.499, 9.068, 26.315], [4.109, 6.059, 21.046], [10.167, 0.32, 25.214], [6.351, 3.819, 26.74], [3.501, 5.569, 24.732], [7.501, 2.071, 26.311], [3.541, 7.319, 26.687], [4.917, 0.321, 25.216], [6.354, 0.322, 26.74], [1.101, 3.818, 26.746], [3.036, 5.392, 22.735], [7.499, 5.569, 26.317], [7.027, 1.511, 16.389], [8.602, 1.907, 22.703], [1.104, 0.321, 26.74], [1.101, 7.322, 26.75], [6.351, 7.32, 26.743], [6.995, 5.927, 16.923], [4.308, 1.655, 20.792], [7.034, 2.492, 21.633], [4.913, 3.82, 25.215], [8.753, 9.066, 24.732], [1.788, 2.333, 21.084], [9.908, 7.56, 22.888], [0.779, 2.072, 24.927], [4.914, 7.318, 25.216], [0.464, 5.354, 17.049], [3.308, 2.187, 22.627], [1.973, 3.742, 23.021], [7.349, 0.237, 22.844], [6.938, 3.402, 18.094], [6.434, 9.39, 18.157], [3.837, 3.848, 15.13], [0.158, 10.448, 16.69], [1.586, 5.672, 18.251], [1.625, 0.703, 19.202], [7.239, 8.952, 21.052], [4.002, 10.158, 16.262], [9.75, 9.961, 15.354], [2.627, 6.456, 12.318], [6.462, 7.592, 17.77], [2.859, 3.659, 13.737], [3.964, 1.515, 17.764], [0.823, 6.829, 19.326], [5.578, 7.107, 19.177], [1.297, 5.54, 21.452], [2.089, 4.138, 19.052], [5.449, 7.245, 21.257], [7.304, 3.864, 15.22], [0.636, 1.836, 13.521], [6.834, 6.387, 21.536], [0.828, 1.469, 16.233], [4.858, 7.504, 23.033], [2.252, 7.397, 22.852], [4.316, 9.375, 12.996], [8.455, 1.702, 14.081], [1.385, 9.298, 16.938], [5.059, 5.2, 15.187], [6.947, 2.051, 14.808], [5.495, 7.88, 16.366], [7.306, 0.808, 19.746]]}, "structure_after_r2SCAN": {"cell_angstrom": [10.5, 10.5, 32.0], "elements": "Si Si O O Si O O Si O Si Si Si O O O O Si Si O O O O Si O O O O O Si O Si O O O O O Si O Si O Si O O O O O O O O O Si O Si Si Si Si O Si O O O O O Si Si O O O O O O Si O Hf O Hf O O O O O O O O O Hf O Hf Hf O O O O O O Hf Hf O Hf Hf O O O O O O Hf Hf O Hf Hf Hf O O Hf O Hf O O Hf O Hf O O Hf Hf O Hf O O O O O O Hf O O O O Hf O Hf O O O O Tc Tc Tc O O Ba O O Tc O O O O O O Tc O Ba O O O O O O O O Tc O O", "tags": "0110000100011010001011010101101001010110101110000001011100011110110101012221211111212112122112121111211222211121222122222222121122211122112211111111111111111111111111111111111", "positions_angstrom": [[4.136, 7.156, 6.449], [5.753, 10.046, 13.094], [7.656, 2.722, 11.228], [8.192, 3.64, 8.768], [0.783, 10.255, 6.101], [3.46, 0.611, 9.133], [5.888, 6.121, 8.668], [4.112, 6.306, 11.729], [10.328, 5.417, 8.046], [1.398, 2.364, 6.595], [1.23, 7.497, 6.02], [6.751, 7.175, 13.05], [6.729, 8.77, 13.207], [1.045, 3.868, 6.171], [2.658, 2.844, 10.216], [9.166, 0.664, 8.966], [3.33, 0.616, 7.526], [4.938, 7.411, 9.065], [5.294, 6.524, 12.776], [4.761, 0.127, 6.987], [5.854, 2.775, 13.169], [7.748, 6.984, 11.782], [5.347, 4.935, 7.646], [1.987, 10.36, 14.002], [4.253, 4.158, 8.555], [2.215, 6.939, 17.32], [7.31, 9.97, 7.202], [1.396, 6.746, 9.996], [1.437, 7.304, 11.544], [4.71, 5.647, 6.33], [8.672, 3.553, 10.308], [0.608, 2.029, 7.976], [0.932, 1.259, 5.466], [1.053, 0.691, 10.169], [3.703, 7.352, 8.008], [4.171, 4.828, 11.12], [5.804, 9.42, 7.27], [5.225, 2.563, 10.496], [9.143, 6.577, 11.123], [8.168, 1.87, 6.821], [10.458, 1.529, 9.356], [9.794, 10.191, 6.698], [3.717, 9.719, 20.579], [6.176, 0.519, 11.845], [1.863, 8.859, 11.755], [0.265, 6.257, 5.577], [1.03, 7.616, 7.65], [5.348, 8.243, 6.202], [2.071, 10.156, 7.12], [5.714, 8.797, 8.774], [7.937, 3.423, 7.194], [10.068, 2.722, 10.362], [8.584, 0.428, 7.444], [2.583, 1.221, 10.33], [4.085, 3.623, 10.079], [2.739, 9.902, 12.685], [6.418, 3.913, 7.017], [10.377, 4.962, 6.484], [2.784, 7.264, 5.592], [3.001, 0.768, 11.797], [10.418, 6.992, 12.067], [9.057, 4.975, 10.93], [7.246, 6.404, 14.376], [0.256, 6.779, 8.815], [6.211, 2.152, 11.726], [4.381, 7.391, 10.553], [2.973, 2.084, 6.896], [9.417, 7.25, 9.637], [0.846, 8.879, 5.25], [5.852, 0.391, 14.452], [8.918, 4.305, 6.239], [6.642, 5.388, 15.499], [2.503, 1.005, 26.211], [9.123, 8.003, 24.748], [4.989, 2.753, 24.448], [-0.265, 8.13, 20.968], [4.986, 6.252, 24.455], [8.44, 4.792, 19.506], [3.669, 1.021, 22.571], [3.466, 4.535, 22.561], [7.671, 8.205, 18.157], [0.878, 9.734, 20.571], [-0.262, 9.751, 24.455], [8.672, 2.426, 20.464], [-0.265, 6.254, 24.461], [7.262, 10.232, 18.884], [8.827, 0.448, 17.742], [1.21, 2.754, 25.84], [4.891, 0.944, 20.849], [7.751, 4.502, 26.216], [7.712, 2.758, 24.252], [4.496, 2.336, 15.446], [8.918, 0.918, 22.549], [2.465, 2.76, 24.256], [5.15, 4.303, 18.693], [9.122, 4.503, 24.744], [-0.176, 1.036, 20.68], [8.797, 4.263, 22.51], [2.087, 2.646, 18.703], [-0.615, 4.388, 20.872], [4.988, 9.752, 24.452], [1.138, 1.061, 22.248], [8.805, 9.931, 20.364], [2.463, 9.751, 24.259], [2.501, 4.502, 26.214], [7.709, 6.252, 24.259], [1.209, 6.252, 25.844], [2.281, 9.817, 22.124], [3.023, 3.984, 17.072], [7.651, 9.84, 22.139], [1.208, 9.751, 25.843], [6.953, 3.5, 19.309], [7.751, 1.006, 26.206], [7.75, 8.003, 26.218], [6.458, 9.751, 25.84], [3.133, 6.703, 20.594], [9.126, 1.003, 24.739], [5.31, 4.502, 26.265], [2.46, 6.252, 24.258], [6.46, 2.754, 25.836], [2.5, 8.002, 26.212], [3.876, 1.004, 24.741], [5.312, 1.005, 26.265], [0.06, 4.501, 26.271], [2.005, 6.055, 22.265], [6.458, 6.252, 25.842], [6.856, 1.624, 16.441], [7.575, 2.633, 22.218], [0.063, 1.004, 26.266], [0.06, 8.005, 26.275], [5.31, 8.003, 26.268], [6.846, 6.044, 16.96], [3.316, 2.305, 20.334], [6.156, 3.408, 21.106], [3.872, 4.502, 24.74], [7.712, 9.749, 24.257], [0.824, 2.93, 20.565], [8.88, 8.237, 22.445], [-0.262, 2.755, 24.452], [3.872, 8.001, 24.742], [-0.178, 5.995, 16.447], [2.308, 2.847, 22.148], [0.963, 4.386, 22.493], [6.328, 0.969, 22.285], [5.761, 3.831, 17.544], [5.717, 9.661, 17.753], [3.745, 3.887, 15.523], [-0.11, 10.996, 16.856], [0.733, 6.3, 17.822], [0.53, 1.343, 18.75], [6.234, 9.586, 20.612], [3.659, 10.12, 16.21], [9.806, 10.43, 15.359], [2.614, 6.492, 12.323], [6.066, 7.751, 17.552], [2.51, 3.894, 14.333], [3.146, 1.492, 17.655], [-0.076, 7.495, 18.803], [4.968, 7.47, 18.923], [0.261, 6.203, 20.963], [1.018, 4.742, 18.64], [4.528, 7.816, 20.82], [7.281, 3.933, 15.25], [0.407, 1.835, 13.652], [5.914, 7.109, 21.399], [0.54, 2.015, 16.256], [3.795, 8.196, 22.568], [1.191, 8.046, 22.39], [4.26, 9.381, 12.955], [8.22, 1.721, 14.016], [1.064, 9.824, 17.211], [4.976, 5.171, 15.213], [6.767, 2.124, 14.843], [5.245, 7.855, 16.049], [6.311, 1.433, 19.317]]}, "run_times": ["melt and quench of 2 cells with the learned potential PET-MAD, 64 runs (175 atoms): 2,248 to 10,662 s each on 4 vCPUs (AMD EPYC, Intel Xeon).", "r²SCAN relaxation, 127 runs (175 atoms): 218 to 2,602 s each on 16 vCPUs (AMD EPYC, Intel Xeon).", "HSE06 single point, 2 runs (175 atoms): 895 to 1,028 s each on 16 vCPUs (AMD EPYC)."]}